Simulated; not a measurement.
{"material": "amorphous Ga₀.₇Al₀.₃O₀.₉₁N₀.₃₉ on 4H-SiC", "family": "amorphous insulators on GaN and silicon carbide", "design": {"channel": "4H-SiC", "host": "Ga", "guest": "Al", "share": 0.3, "nitrogen": 0.3}, "what": "one periodic stack of amorphous Ga₀.₇Al₀.₃O₀.₉₁N₀.₃₉ and 4H-SiC(0001), with two interfaces", "formula": "Al16Ga38C120H24N24O57Si120", "method": "Quenched from the melt with the learned potential PET-MAD, and partly relaxed in r²SCAN with the channel's inner planes held. The barriers use this stack's line-up, HSE06 edges for the channel, and dielectric-dependent PBE0 edges for the vibrating glass. The channel is two mirrored halves, whose backs are capped with hydrogen and face each other across a gap.", "check_against_measurements": {"summary": "Barriers for holes were compared with 18 photoemission values from three groups, mostly of simple oxides on GaN. A change of insulator within one group's values was 0.63 eV off, against 1.03 eV for predicting no change, but among the metal oxides alone it was hardly better than predicting no change. Barriers for electrons failed the same check (1.6 eV off, no better than no change), and oxynitrides, the interface's own dipole and the other properties are unchecked.", "properties": {"barrier for holes": {"bar": "missed, with an error in a change of 0.63 eV, where 0.5 was allowed and predicting no change gives 1.03", "least_change_taken_as_resolved": "0.65 eV"}}, "failed": {"barrier for electrons": "an error in a change of 1.63 eV, against a bar of 0.50 and 1.60 for predicting no change"}}, "known_limit": "Against 12 measured cases on GaN and SiC, ten of this method's conduction edges were within about 0.8 eV, as often high as low. MgO's was about 3 eV too low, and that of an oxide of Al and Ti 1.5 eV too high. So a change in the barrier for electrons between insulators was no better than predicting none.", "caveats": ["By our own rule, a cell is partly crystallised if its cations' strongest Bragg peak is over half a perfect crystal's. Glassy ones have 0.15 to 0.4 of it, and some lie between.", "The hybrid's gaps of these glasses can miss those of real films by about 2 eV either way. Silica's is 9.9 eV against a measured 8.9 (Afanas'ev and Stesmans, 2000), and MgO's barriers on GaN are 2.3 eV for holes and 0.1 for electrons, against a measured 1.2 and 2.8 (Supardan and colleagues, 2019)."], "quench_ps": 13.8, "partly_crystallised": false, "strongest_bragg_peak_of_the_cations": 0.209, "barriers_ev": {"electrons": -0.505, "holes": 1.399}, "r2scan_gap_at_one_k_point_ev": 0.027, "largest_force_left_ev_angstrom": 0.12, "structure_from_learned_potential": {"lattice_angstrom": [[9.228, 5.328, 0.0], [-9.228, 5.328, 0.0], [0.0, 0.0, 47.668]], "sites_fractional": [["Si", 0.0054, 0.5062, 0.5745], ["Si", 0.1755, 0.8384, 0.5749], ["Si", 0.0044, 0.005, 0.5756], ["Si", 0.1704, 0.335, 0.5763], ["Si", 0.34, 0.6702, 0.5753], ["Si", 0.3335, 0.1712, 0.5758], ["Si", 0.5017, 0.5055, 0.5753], ["Si", 0.6701, 0.8395, 0.5756], ["Si", 0.5057, 0.0057, 0.575], ["Si", 0.6667, 0.3388, 0.5741], ["Si", 0.8386, 0.6715, 0.5766], ["Si", 0.837, 0.1722, 0.5774], ["C", 0.1724, 0.6703, 0.5617], ["C", 0.3377, 0.005, 0.562], ["C", 0.1678, 0.1695, 0.5613], ["C", 0.3357, 0.5029, 0.5617], ["C", 0.504, 0.8375, 0.5615], ["C", 0.5012, 0.3386, 0.5616], ["C", 0.6714, 0.6715, 0.5626], ["C", 0.836, 0.0058, 0.5624], ["C", 0.6709, 0.1725, 0.562], ["C", 0.8372, 0.5052, 0.5617], ["C", 0.0056, 0.8363, 0.5623], ["C", 0.0033, 0.3377, 0.5628], ["Si", 0.1676, 0.667, 0.5222], ["Si", 0.3337, 0.0009, 0.5225], ["Si", 0.1666, 0.167, 0.5224], ["Si", 0.3336, 0.5002, 0.5224], ["Si", 0.5009, 0.8339, 0.5223], ["Si", 0.4998, 0.3342, 0.5223], ["Si", 0.6677, 0.6675, 0.5227], ["Si", 0.8336, 0.0014, 0.5228], ["Si", 0.6676, 0.1675, 0.5225], ["Si", 0.8339, 0.5012, 0.5223], ["Si", 0.0008, 0.8337, 0.5227], ["Si", 0.0003, 0.3336, 0.5229], ["C", 0.1667, 0.5, 0.509], ["C", 0.3333, 0.8333, 0.509], ["C", 0.1667, 1.0, 0.509], ["C", 0.3333, 0.3333, 0.509], ["C", 0.5, 0.6667, 0.509], ["C", 0.5, 0.1667, 0.509], ["C", 0.6667, 0.5, 0.509], ["C", 0.8333, 0.8333, 0.509], ["C", 0.6667, 1.0, 0.509], ["C", 0.8333, 0.3333, 0.509], ["C", 0.0, 0.6667, 0.509], ["C", 0.0, 0.1667, 0.509], ["Si", 0.1667, 0.5, 0.4693], ["Si", 0.3333, 0.8333, 0.4693], ["Si", 0.1667, 1.0, 0.4693], ["Si", 0.3333, 0.3333, 0.4693], ["Si", 0.5, 0.6667, 0.4693], ["Si", 0.5, 0.1667, 0.4693], ["Si", 0.6667, 0.5, 0.4693], ["Si", 0.8333, 0.8333, 0.4693], ["Si", 0.6667, 1.0, 0.4693], ["Si", 0.8333, 0.3333, 0.4693], ["Si", 0.0, 0.6667, 0.4693], ["Si", 0.0, 0.1667, 0.4693], ["C", 0.1667, 0.6667, 0.456], ["C", 0.3333, 0.0, 0.456], ["C", 0.1667, 0.1667, 0.456], ["C", 0.3333, 0.5, 0.456], ["C", 0.5, 0.8333, 0.456], ["C", 0.5, 0.3333, 0.456], ["C", 0.6667, 0.6667, 0.456], ["C", 0.8333, 0.0, 0.456], ["C", 0.6667, 0.1667, 0.456], ["C", 0.8333, 0.5, 0.456], ["C", 0.0, 0.8333, 0.456], ["C", 0.0, 0.3333, 0.456], ["Si", 0.1667, 0.6667, 0.4164], ["Si", 0.3333, 0.0, 0.4164], ["Si", 0.1667, 0.1667, 0.4164], ["Si", 0.3333, 0.5, 0.4164], ["Si", 0.5, 0.8333, 0.4164], ["Si", 0.5, 0.3333, 0.4164], ["Si", 0.6667, 0.6667, 0.4164], ["Si", 0.8333, 0.0, 0.4164], ["Si", 0.6667, 0.1667, 0.4164], ["Si", 0.8333, 0.5, 0.4164], ["Si", 0.0, 0.8333, 0.4164], ["Si", 0.0, 0.3333, 0.4164], ["C", 1.0, 0.5, 0.4033], ["C", 0.1667, 0.8333, 0.4033], ["C", 0.0, 0.0, 0.4033], ["C", 0.1667, 0.3333, 0.4033], ["C", 0.3333, 0.6667, 0.4033], ["C", 0.3333, 0.1667, 0.4033], ["C", 0.5, 0.5, 0.4033], ["C", 0.6667, 0.8333, 0.4033], ["C", 0.5, 1.0, 0.4033], ["C", 0.6667, 0.3333, 0.4033], ["C", 0.8333, 0.6667, 0.4033], ["C", 0.8333, 0.1667, 0.4033], ["Si", 1.0, 0.5, 0.3636], ["Si", 0.1667, 0.8333, 0.3636], ["Si", 0.0, 0.0, 0.3636], ["Si", 0.1667, 0.3333, 0.3636], ["Si", 0.3333, 0.6667, 0.3636], ["Si", 0.3333, 0.1667, 0.3636], ["Si", 0.5, 0.5, 0.3636], ["Si", 0.6667, 0.8333, 0.3636], ["Si", 0.5, 1.0, 0.3636], ["Si", 0.6667, 0.3333, 0.3636], ["Si", 0.8333, 0.6667, 0.3636], ["Si", 0.8333, 0.1667, 0.3636], ["C", 0.1667, 0.6667, 0.3504], ["C", 0.3333, 0.0, 0.3504], ["C", 0.1667, 0.1667, 0.3504], ["C", 0.3333, 0.5, 0.3504], ["C", 0.5, 0.8333, 0.3504], ["C", 0.5, 0.3333, 0.3504], ["C", 0.6667, 0.6667, 0.3504], ["C", 0.8333, 0.0, 0.3504], ["C", 0.6667, 0.1667, 0.3504], ["C", 0.8333, 0.5, 0.3504], ["C", 0.0, 0.8333, 0.3504], ["C", 0.0, 0.3333, 0.3504], ["H", 0.1667, 0.6667, 0.3279], ["H", 0.3333, 0.0, 0.3279], ["H", 0.1667, 0.1667, 0.3279], ["H", 0.3333, 0.5, 0.3279], ["H", 0.5, 0.8333, 0.3279], ["H", 0.5, 0.3333, 0.3279], ["H", 0.6667, 0.6667, 0.3279], ["H", 0.8333, 0.0, 0.3279], ["H", 0.6667, 0.1667, 0.3279], ["H", 0.8333, 0.5, 0.3279], ["H", 0.0, 0.8333, 0.3279], ["H", 0.0, 0.3333, 0.3279], ["Si", 0.9998, 0.4993, 0.9991], ["Si", 0.1633, 0.8304, 0.9985], ["Si", 0.0008, 0.0025, 0.0006], ["Si", 0.1643, 0.332, 0.9992], ["Si", 0.3342, 0.6708, 0.0008], ["Si", 0.3318, 0.168, 0.9985], ["Si", 0.4983, 0.4994, 0.0001], ["Si", 0.6664, 0.8362, 0.9999], ["Si", 0.5029, 0.0024, 0.9994], ["Si", 0.6664, 0.3367, 0.9992], ["Si", 0.8341, 0.6672, 0.9993], ["Si", 0.8316, 0.1656, 0.003], ["C", 0.1655, 0.6667, 0.0135], ["C", 0.3328, 0.0001, 0.0114], ["C", 0.1673, 0.1689, 0.0135], ["C", 0.3316, 0.4993, 0.0128], ["C", 0.5016, 0.8366, 0.0137], ["C", 0.4985, 0.3335, 0.013], ["C", 0.6658, 0.6672, 0.0125], ["C", 0.8319, 0.999, 0.0145], ["C", 0.6653, 0.1695, 0.0135], ["C", 0.8335, 0.5013, 0.0131], ["C", 0.9988, 0.8333, 0.0133], ["C", 0.0005, 0.3337, 0.0134], ["Si", 0.166, 0.6668, 0.0525], ["Si", 0.3329, 0.9998, 0.0518], ["Si", 0.167, 0.1673, 0.0526], ["Si", 0.3327, 0.4992, 0.0525], ["Si", 0.5004, 0.8342, 0.0528], ["Si", 0.4996, 0.3332, 0.0524], ["Si", 0.6667, 0.6668, 0.0524], ["Si", 0.833, 0.9993, 0.0532], ["Si", 0.6659, 0.1673, 0.0529], ["Si", 0.8336, 0.5006, 0.0524], ["Si", 0.9998, 0.8328, 0.0524], ["Si", 0.0009, 0.334, 0.0528], ["C", 0.1667, 0.5, 0.0659], ["C", 0.3333, 0.8333, 0.0659], ["C", 0.1667, 1.0, 0.0659], ["C", 0.3333, 0.3333, 0.0659], ["C", 0.5, 0.6667, 0.0659], ["C", 0.5, 0.1667, 0.0659], ["C", 0.6667, 0.5, 0.0659], ["C", 0.8333, 0.8333, 0.0659], ["C", 0.6667, 1.0, 0.0659], ["C", 0.8333, 0.3333, 0.0659], ["C", 0.0, 0.6667, 0.0659], ["C", 0.0, 0.1667, 0.0659], ["Si", 0.1667, 0.5, 0.1056], ["Si", 0.3333, 0.8333, 0.1056], ["Si", 0.1667, 1.0, 0.1056], ["Si", 0.3333, 0.3333, 0.1056], ["Si", 0.5, 0.6667, 0.1056], ["Si", 0.5, 0.1667, 0.1056], ["Si", 0.6667, 0.5, 0.1056], ["Si", 0.8333, 0.8333, 0.1056], ["Si", 0.6667, 1.0, 0.1056], ["Si", 0.8333, 0.3333, 0.1056], ["Si", 0.0, 0.6667, 0.1056], ["Si", 0.0, 0.1667, 0.1056], ["C", 0.1667, 0.6667, 0.1189], ["C", 0.3333, 0.0, 0.1189], ["C", 0.1667, 0.1667, 0.1189], ["C", 0.3333, 0.5, 0.1189], ["C", 0.5, 0.8333, 0.1189], ["C", 0.5, 0.3333, 0.1189], ["C", 0.6667, 0.6667, 0.1189], ["C", 0.8333, 0.0, 0.1189], ["C", 0.6667, 0.1667, 0.1189], ["C", 0.8333, 0.5, 0.1189], ["C", 0.0, 0.8333, 0.1189], ["C", 0.0, 0.3333, 0.1189], ["Si", 0.1667, 0.6667, 0.1585], ["Si", 0.3333, 0.0, 0.1585], ["Si", 0.1667, 0.1667, 0.1585], ["Si", 0.3333, 0.5, 0.1585], ["Si", 0.5, 0.8333, 0.1585], ["Si", 0.5, 0.3333, 0.1585], ["Si", 0.6667, 0.6667, 0.1585], ["Si", 0.8333, 0.0, 0.1585], ["Si", 0.6667, 0.1667, 0.1585], ["Si", 0.8333, 0.5, 0.1585], ["Si", 0.0, 0.8333, 0.1585], ["Si", 0.0, 0.3333, 0.1585], ["C", 1.0, 0.5, 0.1716], ["C", 0.1667, 0.8333, 0.1716], ["C", 0.0, 0.0, 0.1716], ["C", 0.1667, 0.3333, 0.1716], ["C", 0.3333, 0.6667, 0.1716], ["C", 0.3333, 0.1667, 0.1716], ["C", 0.5, 0.5, 0.1716], ["C", 0.6667, 0.8333, 0.1716], ["C", 0.5, 1.0, 0.1716], ["C", 0.6667, 0.3333, 0.1716], ["C", 0.8333, 0.6667, 0.1716], ["C", 0.8333, 0.1667, 0.1716], ["Si", 1.0, 0.5, 0.2113], ["Si", 0.1667, 0.8333, 0.2113], ["Si", 0.0, 0.0, 0.2113], ["Si", 0.1667, 0.3333, 0.2113], ["Si", 0.3333, 0.6667, 0.2113], ["Si", 0.3333, 0.1667, 0.2113], ["Si", 0.5, 0.5, 0.2113], ["Si", 0.6667, 0.8333, 0.2113], ["Si", 0.5, 1.0, 0.2113], ["Si", 0.6667, 0.3333, 0.2113], ["Si", 0.8333, 0.6667, 0.2113], ["Si", 0.8333, 0.1667, 0.2113], ["C", 0.1667, 0.6667, 0.2245], ["C", 0.3333, 0.0, 0.2245], ["C", 0.1667, 0.1667, 0.2245], ["C", 0.3333, 0.5, 0.2245], ["C", 0.5, 0.8333, 0.2245], ["C", 0.5, 0.3333, 0.2245], ["C", 0.6667, 0.6667, 0.2245], ["C", 0.8333, 0.0, 0.2245], ["C", 0.6667, 0.1667, 0.2245], ["C", 0.8333, 0.5, 0.2245], ["C", 0.0, 0.8333, 0.2245], ["C", 0.0, 0.3333, 0.2245], ["H", 0.1667, 0.6667, 0.247], ["H", 0.3333, 0.0, 0.247], ["H", 0.1667, 0.1667, 0.247], ["H", 0.3333, 0.5, 0.247], ["H", 0.5, 0.8333, 0.247], ["H", 0.5, 0.3333, 0.247], ["H", 0.6667, 0.6667, 0.247], ["H", 0.8333, 0.0, 0.247], ["H", 0.6667, 0.1667, 0.247], ["H", 0.8333, 0.5, 0.247], ["H", 0.0, 0.8333, 0.247], ["H", 0.0, 0.3333, 0.247], ["N", 0.7131, 0.4439, 0.7552], ["N", 0.16, 0.3275, 0.9609], ["O", 0.8834, 0.2674, 0.763], ["N", 0.7418, 0.0339, 0.8666], ["O", 0.6338, 0.6532, 0.6523], ["N", 0.8496, 0.6769, 0.6137], ["O", 0.0385, 0.8902, 0.8154], ["Al", 0.3856, 0.1764, 0.6715], ["Ga", 0.209, 0.9367, 0.8364], ["N", 0.6156, 0.9624, 0.7926], ["Ga", 0.4409, 0.7962, 0.9386], ["O", 0.4224, 0.7293, 0.8528], ["Al", 0.0043, 0.6555, 0.9474], ["O", 0.2523, 0.5926, 0.7056], ["N", 0.5679, 0.2626, 0.6996], ["N", 0.838, 0.1897, 0.6133], ["Al", 0.0324, 0.2575, 0.78], ["Ga", 0.8297, 0.3507, 0.6267], ["Ga", 0.2105, 0.2018, 0.8757], ["Ga", 0.6334, 0.8025, 0.7928], ["Ga", 0.7285, 0.6048, 0.7753], ["Al", 0.5509, 0.4801, 0.8794], ["Ga", 0.7818, 0.216, 0.881], ["Ga", 0.9277, 0.6053, 0.6849], ["O", 0.2086, 0.162, 0.6625], ["Ga", 0.7507, 0.1585, 0.794], ["O", 0.6657, 0.2684, 0.807], ["Ga", 0.3766, 0.8817, 0.6324], ["N", 0.5578, 0.6126, 0.7811], ["O", 0.289, 0.0695, 0.7044], ["O", 0.4997, 0.5145, 0.6099], ["O", 0.0696, 0.5758, 0.7549], ["N", 0.8587, 0.9497, 0.662], ["O", 0.1841, 0.8217, 0.6099], ["Ga", 0.4256, 0.2583, 0.8313], ["Ga", 0.8398, 0.8423, 0.6274], ["Al", 0.6574, 0.4938, 0.9476], ["Ga", 0.7547, 0.4213, 0.8324], ["Al", 0.1608, 0.1527, 0.9485], ["O", 0.3329, 0.904, 0.8144], ["O", 0.0061, 0.6536, 0.9115], ["O", 0.339, 0.3101, 0.7416], ["Ga", 0.1958, 0.5965, 0.785], ["Al", 0.7398, 0.3008, 0.6825], ["N", 0.8731, 0.4008, 0.8606], ["Ga", 0.8798, 0.0556, 0.8366], ["Ga", 0.0204, 0.3439, 0.8466], ["O", 0.2046, 0.4206, 0.7803], ["Al", 0.0298, 0.9403, 0.7801], ["N", 0.8304, 0.6638, 0.9619], ["N", 0.6601, 0.513, 0.9104], ["O", 0.1784, 0.3356, 0.6098], ["O", 0.885, 0.6998, 0.8644], ["Ga", 0.6521, 0.4903, 0.6365], ["Ga", 0.4506, 0.7786, 0.6938], ["Al", 0.2212, 0.7097, 0.7303], ["O", 0.8735, 0.4283, 0.708], ["N", 0.0022, 0.0095, 0.9654], ["O", 0.8772, 0.7881, 0.7633], ["O", 0.5863, 0.3944, 0.8509], ["Ga", 0.6225, 0.8362, 0.8564], ["N", 0.0313, 0.1786, 0.8639], ["N", 0.9929, 0.4935, 0.9635], ["Ga", 0.327, 0.5036, 0.9486], ["Ga", 0.687, 0.0648, 0.9415], ["O", 0.6743, 0.8395, 0.6102], ["Ga", 0.2017, 0.1184, 0.7348], ["N", 0.9326, 0.2235, 0.8141], ["O", 0.3658, 0.6083, 0.915], ["O", 0.7319, 0.1497, 0.6693], ["Ga", 0.0013, 0.6104, 0.8752], ["O", 0.6587, 0.3492, 0.9654], ["Al", 0.9742, 0.8226, 0.7286], ["O", 0.3548, 0.6789, 0.6094], ["O", 0.5981, 0.7687, 0.7083], ["Ga", 0.7874, 0.064, 0.6436], ["Ga", 0.3852, 0.4363, 0.7714], ["Al", 0.8685, 0.7554, 0.8305], ["O", 0.4334, 0.3144, 0.7956], ["O", 0.0008, 0.5194, 0.6098], ["O", 0.142, 0.9411, 0.7536], ["O", 0.3287, 0.177, 0.6089], ["O", 0.4992, 0.4981, 0.9645], ["O", 0.0672, 0.2717, 0.6897], ["Ga", 0.7264, 0.768, 0.6841], ["Ga", 0.3401, 0.57, 0.8775], ["O", 0.1446, 0.8085, 0.9649], ["Ga", 0.2636, 0.7083, 0.8308], ["O", 0.3604, 0.402, 0.8763], ["O", 0.8078, 0.5908, 0.8117], ["O", 0.0211, 0.9985, 0.7124], ["O", 0.3252, 0.485, 0.6559], ["Al", 0.4633, 0.6385, 0.6352], ["N", 0.3676, 0.8769, 0.7098], ["N", 0.7646, 0.8506, 0.8266], ["O", 0.8497, 0.8816, 0.9115], ["O", 0.5214, 0.0022, 0.9653], ["O", 0.0535, 0.1108, 0.7733], ["O", 0.6796, 0.8491, 0.9652], ["O", 0.1533, 0.7584, 0.8545], ["O", 0.9951, 0.9968, 0.6092], ["O", 0.1626, 0.5156, 0.8612], ["Al", 0.0205, 0.6835, 0.6263], ["O", 0.4775, 0.3393, 0.6519], ["O", 0.5678, 0.9288, 0.916], ["O", 0.3293, 0.7511, 0.7626], ["N", 0.8563, 0.2013, 0.9169], ["O", 0.3183, 0.1741, 0.9647], ["O", 0.3454, 0.9942, 0.6588], ["O", 0.0856, 0.7526, 0.7131], ["O", 0.6723, 0.3542, 0.6084], ["Al", 0.0389, 0.0989, 0.68], ["Ga", 0.9781, 0.3293, 0.9472], ["Ga", 0.3001, 0.3038, 0.6328], ["Ga", 0.5596, 0.2758, 0.7734], ["Al", 0.2272, 0.8846, 0.6867], ["Ga", 0.8473, 0.8488, 0.9504], ["O", 0.0824, 0.7369, 0.6615], ["N", 0.4758, 0.0966, 0.759], ["Al", 0.2099, 0.4419, 0.6842], ["Ga", 0.9246, 0.0785, 0.8978], ["O", 0.6114, 0.6709, 0.874], ["Ga", 0.6651, 0.4558, 0.716], ["Ga", 0.888, 0.4267, 0.7466], ["O", 0.4538, 0.7874, 0.6549], ["O", 0.5108, 0.0068, 0.6087], ["N", 0.8046, 0.6623, 0.7052], ["N", 0.8048, 0.4575, 0.6568], ["O", 0.8308, 0.1685, 0.9688], ["Ga", 0.435, 0.9343, 0.7797], ["N", 0.2942, 0.1167, 0.8537], ["Ga", 0.7807, 0.7, 0.8957], ["O", 0.1333, 0.1439, 0.912], ["N", 0.3435, 0.6676, 0.9659], ["Ga", 0.4645, 0.0778, 0.7207]]}, "structure_after_r2scan": {"lattice_angstrom": [[9.228, 5.328, 0.0], [-9.228, 5.328, 0.0], [0.0, 0.0, 47.668]], "sites_fractional": [["Si", 0.0031, 0.5028, 0.5745], ["Si", 0.1735, 0.8352, 0.5749], ["Si", 0.0036, 0.0026, 0.5752], ["Si", 0.1691, 0.332, 0.576], ["Si", 0.3382, 0.6667, 0.5754], ["Si", 0.3321, 0.1678, 0.5753], ["Si", 0.4993, 0.5019, 0.5755], ["Si", 0.6698, 0.8382, 0.5759], ["Si", 0.5033, 0.002, 0.5755], ["Si", 0.6648, 0.3364, 0.5739], ["Si", 0.8371, 0.6689, 0.5766], ["Si", 0.8365, 0.1688, 0.5772], ["C", 0.1702, 0.6668, 0.5618], ["C", 0.3358, 0.0016, 0.5619], ["C", 0.1655, 0.1663, 0.5608], ["C", 0.3333, 0.4995, 0.5616], ["C", 0.5022, 0.8345, 0.5618], ["C", 0.4985, 0.3351, 0.5615], ["C", 0.6688, 0.6688, 0.563], ["C", 0.8343, 0.0028, 0.562], ["C", 0.6676, 0.1689, 0.5621], ["C", 0.8349, 0.5018, 0.5616], ["C", 0.0039, 0.8336, 0.5621], ["C", 0.0013, 0.3347, 0.5626], ["Si", 0.1675, 0.6667, 0.5222], ["Si", 0.3338, 0.0004, 0.5224], ["Si", 0.1668, 0.1668, 0.5221], ["Si", 0.3335, 0.5001, 0.5224], ["Si", 0.5009, 0.8337, 0.5224], ["Si", 0.4998, 0.334, 0.5222], ["Si", 0.6675, 0.6674, 0.5229], ["Si", 0.8338, 0.0011, 0.5226], ["Si", 0.6676, 0.1669, 0.5225], ["Si", 0.8339, 0.5011, 0.5222], ["Si", 0.001, 0.8337, 0.5226], ["Si", 0.0004, 0.3335, 0.5227], ["C", 0.1667, 0.5, 0.509], ["C", 0.3333, 0.8333, 0.509], ["C", 0.1667, 1.0, 0.509], ["C", 0.3333, 0.3333, 0.509], ["C", 0.5, 0.6667, 0.509], ["C", 0.5, 0.1667, 0.509], ["C", 0.6667, 0.5, 0.509], ["C", 0.8333, 0.8333, 0.509], ["C", 0.6667, 1.0, 0.509], ["C", 0.8333, 0.3333, 0.509], ["C", 0.0, 0.6667, 0.509], ["C", 0.0, 0.1667, 0.509], ["Si", 0.1667, 0.5, 0.4693], ["Si", 0.3333, 0.8333, 0.4693], ["Si", 0.1667, 1.0, 0.4693], ["Si", 0.3333, 0.3333, 0.4693], ["Si", 0.5, 0.6667, 0.4693], ["Si", 0.5, 0.1667, 0.4693], ["Si", 0.6667, 0.5, 0.4693], ["Si", 0.8333, 0.8333, 0.4693], ["Si", 0.6667, 1.0, 0.4693], ["Si", 0.8333, 0.3333, 0.4693], ["Si", 0.0, 0.6667, 0.4693], ["Si", 0.0, 0.1667, 0.4693], ["C", 0.1667, 0.6667, 0.456], ["C", 0.3333, 0.0, 0.456], ["C", 0.1667, 0.1667, 0.456], ["C", 0.3333, 0.5, 0.456], ["C", 0.5, 0.8333, 0.456], ["C", 0.5, 0.3333, 0.456], ["C", 0.6667, 0.6667, 0.456], ["C", 0.8333, 0.0, 0.456], ["C", 0.6667, 0.1667, 0.456], ["C", 0.8333, 0.5, 0.456], ["C", 0.0, 0.8333, 0.456], ["C", 0.0, 0.3333, 0.456], ["Si", 0.1667, 0.6667, 0.4164], ["Si", 0.3333, 0.0, 0.4164], ["Si", 0.1667, 0.1667, 0.4164], ["Si", 0.3333, 0.5, 0.4164], ["Si", 0.5, 0.8333, 0.4164], ["Si", 0.5, 0.3333, 0.4164], ["Si", 0.6667, 0.6667, 0.4164], ["Si", 0.8333, 0.0, 0.4164], ["Si", 0.6667, 0.1667, 0.4164], ["Si", 0.8333, 0.5, 0.4164], ["Si", 0.0, 0.8333, 0.4164], ["Si", 0.0, 0.3333, 0.4164], ["C", 1.0, 0.5, 0.4033], ["C", 0.1667, 0.8333, 0.4033], ["C", 0.0, 0.0, 0.4033], ["C", 0.1667, 0.3333, 0.4033], ["C", 0.3333, 0.6667, 0.4033], ["C", 0.3333, 0.1667, 0.4033], ["C", 0.5, 0.5, 0.4033], ["C", 0.6667, 0.8333, 0.4033], ["C", 0.5, 1.0, 0.4033], ["C", 0.6667, 0.3333, 0.4033], ["C", 0.8333, 0.6667, 0.4033], ["C", 0.8333, 0.1667, 0.4033], ["Si", 1.0, 0.5, 0.3636], ["Si", 0.1667, 0.8333, 0.3636], ["Si", 0.0, 0.0, 0.3636], ["Si", 0.1667, 0.3333, 0.3636], ["Si", 0.3333, 0.6667, 0.3636], ["Si", 0.3333, 0.1667, 0.3636], ["Si", 0.5, 0.5, 0.3636], ["Si", 0.6667, 0.8333, 0.3636], ["Si", 0.5, 1.0, 0.3636], ["Si", 0.6667, 0.3333, 0.3636], ["Si", 0.8333, 0.6667, 0.3636], ["Si", 0.8333, 0.1667, 0.3636], ["C", 0.1667, 0.6667, 0.3504], ["C", 0.3333, 0.0, 0.3504], ["C", 0.1667, 0.1667, 0.3504], ["C", 0.3333, 0.5, 0.3504], ["C", 0.5, 0.8333, 0.3504], ["C", 0.5, 0.3333, 0.3504], ["C", 0.6667, 0.6667, 0.3504], ["C", 0.8333, 0.0, 0.3504], ["C", 0.6667, 0.1667, 0.3504], ["C", 0.8333, 0.5, 0.3504], ["C", 0.0, 0.8333, 0.3504], ["C", 0.0, 0.3333, 0.3504], ["H", 0.1667, 0.6667, 0.3279], ["H", 0.3333, 0.0, 0.3279], ["H", 0.1667, 0.1667, 0.3279], ["H", 0.3333, 0.5, 0.3279], ["H", 0.5, 0.8333, 0.3279], ["H", 0.5, 0.3333, 0.3279], ["H", 0.6667, 0.6667, 0.3279], ["H", 0.8333, 0.0, 0.3279], ["H", 0.6667, 0.1667, 0.3279], ["H", 0.8333, 0.5, 0.3279], ["H", 0.0, 0.8333, 0.3279], ["H", 0.0, 0.3333, 0.3279], ["Si", 0.9986, 0.4953, 0.999], ["Si", 0.1617, 0.8276, 0.9982], ["Si", 0.9995, 0.0, 0.0004], ["Si", 0.1626, 0.3288, 0.9992], ["Si", 0.3326, 0.6679, 0.0003], ["Si", 0.3317, 0.1655, 0.9986], ["Si", 0.4971, 0.4973, 0.9999], ["Si", 0.6664, 0.8353, 0.9999], ["Si", 0.5007, 0.9988, 0.999], ["Si", 0.6643, 0.3328, 0.9994], ["Si", 0.8323, 0.6634, 0.9993], ["Si", 0.8295, 0.1634, 0.0033], ["C", 0.164, 0.6641, 0.0132], ["C", 0.3311, 0.9969, 0.0111], ["C", 0.1662, 0.1661, 0.0133], ["C", 0.3303, 0.497, 0.0124], ["C", 0.5001, 0.8334, 0.0133], ["C", 0.4972, 0.3316, 0.013], ["C", 0.6646, 0.6655, 0.0121], ["C", 0.8312, 0.9974, 0.0144], ["C", 0.6629, 0.1662, 0.0135], ["C", 0.8322, 0.4981, 0.013], ["C", 0.9974, 0.8305, 0.013], ["C", 0.9991, 0.3308, 0.0134], ["Si", 0.166, 0.6665, 0.0525], ["Si", 0.3328, 0.9992, 0.0518], ["Si", 0.1668, 0.167, 0.0527], ["Si", 0.3325, 0.4989, 0.0525], ["Si", 0.5003, 0.8337, 0.0527], ["Si", 0.4994, 0.3329, 0.0525], ["Si", 0.6666, 0.6666, 0.0524], ["Si", 0.833, 0.999, 0.0533], ["Si", 0.6653, 0.1667, 0.0529], ["Si", 0.8338, 0.5002, 0.0525], ["Si", 0.9997, 0.8326, 0.0525], ["Si", 0.0007, 0.3336, 0.0529], ["C", 0.1667, 0.5, 0.0659], ["C", 0.3333, 0.8333, 0.0659], ["C", 0.1667, 1.0, 0.0659], ["C", 0.3333, 0.3333, 0.0659], ["C", 0.5, 0.6667, 0.0659], ["C", 0.5, 0.1667, 0.0659], ["C", 0.6667, 0.5, 0.0659], ["C", 0.8333, 0.8333, 0.0659], ["C", 0.6667, 1.0, 0.0659], ["C", 0.8333, 0.3333, 0.0659], ["C", 0.0, 0.6667, 0.0659], ["C", 0.0, 0.1667, 0.0659], ["Si", 0.1667, 0.5, 0.1056], ["Si", 0.3333, 0.8333, 0.1056], ["Si", 0.1667, 1.0, 0.1056], ["Si", 0.3333, 0.3333, 0.1056], ["Si", 0.5, 0.6667, 0.1056], ["Si", 0.5, 0.1667, 0.1056], ["Si", 0.6667, 0.5, 0.1056], ["Si", 0.8333, 0.8333, 0.1056], ["Si", 0.6667, 1.0, 0.1056], ["Si", 0.8333, 0.3333, 0.1056], ["Si", 0.0, 0.6667, 0.1056], ["Si", 0.0, 0.1667, 0.1056], ["C", 0.1667, 0.6667, 0.1189], ["C", 0.3333, 0.0, 0.1189], ["C", 0.1667, 0.1667, 0.1189], ["C", 0.3333, 0.5, 0.1189], ["C", 0.5, 0.8333, 0.1189], ["C", 0.5, 0.3333, 0.1189], ["C", 0.6667, 0.6667, 0.1189], ["C", 0.8333, 0.0, 0.1189], ["C", 0.6667, 0.1667, 0.1189], ["C", 0.8333, 0.5, 0.1189], ["C", 0.0, 0.8333, 0.1189], ["C", 0.0, 0.3333, 0.1189], ["Si", 0.1667, 0.6667, 0.1585], ["Si", 0.3333, 0.0, 0.1585], ["Si", 0.1667, 0.1667, 0.1585], ["Si", 0.3333, 0.5, 0.1585], ["Si", 0.5, 0.8333, 0.1585], ["Si", 0.5, 0.3333, 0.1585], ["Si", 0.6667, 0.6667, 0.1585], ["Si", 0.8333, 0.0, 0.1585], ["Si", 0.6667, 0.1667, 0.1585], ["Si", 0.8333, 0.5, 0.1585], ["Si", 0.0, 0.8333, 0.1585], ["Si", 0.0, 0.3333, 0.1585], ["C", 1.0, 0.5, 0.1716], ["C", 0.1667, 0.8333, 0.1716], ["C", 0.0, 0.0, 0.1716], ["C", 0.1667, 0.3333, 0.1716], ["C", 0.3333, 0.6667, 0.1716], ["C", 0.3333, 0.1667, 0.1716], ["C", 0.5, 0.5, 0.1716], ["C", 0.6667, 0.8333, 0.1716], ["C", 0.5, 1.0, 0.1716], ["C", 0.6667, 0.3333, 0.1716], ["C", 0.8333, 0.6667, 0.1716], ["C", 0.8333, 0.1667, 0.1716], ["Si", 1.0, 0.5, 0.2113], ["Si", 0.1667, 0.8333, 0.2113], ["Si", 0.0, 0.0, 0.2113], ["Si", 0.1667, 0.3333, 0.2113], ["Si", 0.3333, 0.6667, 0.2113], ["Si", 0.3333, 0.1667, 0.2113], ["Si", 0.5, 0.5, 0.2113], ["Si", 0.6667, 0.8333, 0.2113], ["Si", 0.5, 1.0, 0.2113], ["Si", 0.6667, 0.3333, 0.2113], ["Si", 0.8333, 0.6667, 0.2113], ["Si", 0.8333, 0.1667, 0.2113], ["C", 0.1667, 0.6667, 0.2245], ["C", 0.3333, 0.0, 0.2245], ["C", 0.1667, 0.1667, 0.2245], ["C", 0.3333, 0.5, 0.2245], ["C", 0.5, 0.8333, 0.2245], ["C", 0.5, 0.3333, 0.2245], ["C", 0.6667, 0.6667, 0.2245], ["C", 0.8333, 0.0, 0.2245], ["C", 0.6667, 0.1667, 0.2245], ["C", 0.8333, 0.5, 0.2245], ["C", 0.0, 0.8333, 0.2245], ["C", 0.0, 0.3333, 0.2245], ["H", 0.1667, 0.6667, 0.247], ["H", 0.3333, 0.0, 0.247], ["H", 0.1667, 0.1667, 0.247], ["H", 0.3333, 0.5, 0.247], ["H", 0.5, 0.8333, 0.247], ["H", 0.5, 0.3333, 0.247], ["H", 0.6667, 0.6667, 0.247], ["H", 0.8333, 0.0, 0.247], ["H", 0.6667, 0.1667, 0.247], ["H", 0.8333, 0.5, 0.247], ["H", 0.0, 0.8333, 0.247], ["H", 0.0, 0.3333, 0.247], ["N", 0.6972, 0.4139, 0.755], ["N", 0.1562, 0.3205, 0.9606], ["O", 0.868, 0.2371, 0.7629], ["N", 0.7131, 0.0136, 0.8622], ["O", 0.6156, 0.6285, 0.6527], ["N", 0.85, 0.6734, 0.6132], ["O", 0.0229, 0.8608, 0.8153], ["Al", 0.3685, 0.1523, 0.6724], ["Ga", 0.1934, 0.9037, 0.8364], ["N", 0.6021, 0.9351, 0.7892], ["Ga", 0.4235, 0.7869, 0.9373], ["O", 0.407, 0.7034, 0.8512], ["Al", 0.9992, 0.6476, 0.9474], ["O", 0.2374, 0.5684, 0.7056], ["N", 0.5478, 0.235, 0.6993], ["N", 0.8316, 0.1799, 0.6131], ["Al", 0.0187, 0.2287, 0.7795], ["Ga", 0.8217, 0.3405, 0.6264], ["Ga", 0.2003, 0.1771, 0.8747], ["Ga", 0.6184, 0.7738, 0.7923], ["Ga", 0.7137, 0.5742, 0.7756], ["Al", 0.5408, 0.4561, 0.8795], ["Ga", 0.7656, 0.183, 0.8818], ["Ga", 0.9114, 0.5796, 0.6848], ["O", 0.1899, 0.1368, 0.6624], ["Ga", 0.738, 0.129, 0.7946], ["O", 0.6546, 0.2411, 0.8071], ["Ga", 0.3719, 0.8657, 0.6328], ["N", 0.5433, 0.5846, 0.7797], ["O", 0.2687, 0.0429, 0.7044], ["O", 0.4906, 0.5025, 0.6099], ["O", 0.0524, 0.5461, 0.7545], ["N", 0.8448, 0.9299, 0.6616], ["O", 0.1801, 0.8149, 0.6096], ["Ga", 0.4165, 0.2296, 0.8316], ["Ga", 0.8436, 0.8371, 0.6271], ["Al", 0.6522, 0.4848, 0.9478], ["Ga", 0.7439, 0.3932, 0.8329], ["Al", 0.1621, 0.1487, 0.949], ["O", 0.3134, 0.8687, 0.8142], ["O", 0.9947, 0.6433, 0.9115], ["O", 0.3212, 0.281, 0.7414], ["Ga", 0.1776, 0.5665, 0.7846], ["Al", 0.7186, 0.2703, 0.6821], ["N", 0.8629, 0.3748, 0.8614], ["Ga", 0.8621, 0.0268, 0.837], ["Ga", 0.0044, 0.3134, 0.8468], ["O", 0.1894, 0.3928, 0.7793], ["Al", 0.0139, 0.9097, 0.78], ["N", 0.8267, 0.6563, 0.9617], ["N", 0.6506, 0.4957, 0.9105], ["O", 0.1698, 0.324, 0.6094], ["O", 0.8654, 0.6758, 0.8645], ["Ga", 0.632, 0.4661, 0.6381], ["Ga", 0.4361, 0.7555, 0.6947], ["Al", 0.2036, 0.6829, 0.7304], ["O", 0.8514, 0.3978, 0.7078], ["N", 0.0007, 0.0045, 0.9649], ["O", 0.8604, 0.7582, 0.7633], ["O", 0.5757, 0.3672, 0.8512], ["Ga", 0.6049, 0.8136, 0.856], ["N", 0.0142, 0.1464, 0.8644], ["N", 0.9908, 0.4857, 0.963], ["Ga", 0.3227, 0.4961, 0.9482], ["Ga", 0.6855, 0.0342, 0.9434], ["O", 0.6805, 0.8463, 0.6107], ["Ga", 0.1809, 0.089, 0.7357], ["N", 0.9218, 0.195, 0.8138], ["O", 0.3453, 0.589, 0.9137], ["O", 0.7046, 0.1188, 0.6674], ["Ga", 0.9764, 0.5849, 0.876], ["O", 0.6566, 0.3435, 0.9656], ["Al", 0.9553, 0.793, 0.7285], ["O", 0.351, 0.6703, 0.6095], ["O", 0.5848, 0.7455, 0.7082], ["Ga", 0.7647, 0.037, 0.6417], ["Ga", 0.3703, 0.4073, 0.7715], ["Al", 0.8515, 0.7277, 0.8303], ["O", 0.42, 0.287, 0.796], ["O", 0.994, 0.5113, 0.6097], ["O", 0.1249, 0.9092, 0.7533], ["O", 0.3175, 0.1649, 0.6083], ["O", 0.497, 0.4951, 0.9642], ["O", 0.0502, 0.2475, 0.6899], ["Ga", 0.7134, 0.7457, 0.6839], ["Ga", 0.3341, 0.5467, 0.8765], ["O", 0.1399, 0.8016, 0.9645], ["Ga", 0.2383, 0.6663, 0.831], ["O", 0.3504, 0.3757, 0.8753], ["O", 0.794, 0.5621, 0.8118], ["O", 0.0021, 0.9695, 0.7123], ["O", 0.3055, 0.4602, 0.6561], ["Al", 0.4456, 0.6139, 0.6364], ["N", 0.35, 0.8514, 0.71], ["N", 0.7474, 0.8231, 0.8259], ["O", 0.8449, 0.8673, 0.9115], ["O", 0.5168, 0.9926, 0.9649], ["O", 0.0413, 0.0822, 0.772], ["O", 0.6841, 0.8527, 0.9647], ["O", 0.1314, 0.7224, 0.8541], ["O", 0.9935, 0.9949, 0.6087], ["O", 0.1614, 0.4826, 0.8572], ["Al", 0.0173, 0.6774, 0.6259], ["O", 0.4574, 0.3142, 0.6521], ["O", 0.5616, 0.9135, 0.9156], ["O", 0.3122, 0.722, 0.7625], ["N", 0.8509, 0.1776, 0.9171], ["O", 0.3193, 0.1708, 0.9647], ["O", 0.3313, 0.9716, 0.659], ["O", 0.0678, 0.7235, 0.7128], ["O", 0.6657, 0.3472, 0.6081], ["Al", 0.0202, 0.0736, 0.6807], ["Ga", 0.9713, 0.3164, 0.9473], ["Ga", 0.2793, 0.2793, 0.6335], ["Ga", 0.5471, 0.2482, 0.7742], ["Al", 0.211, 0.8597, 0.6868], ["Ga", 0.8481, 0.8402, 0.9506], ["O", 0.0682, 0.7159, 0.6614], ["N", 0.4537, 0.0681, 0.7594], ["Al", 0.1941, 0.4169, 0.6852], ["Ga", 0.9352, 0.068, 0.9009], ["O", 0.5933, 0.6469, 0.874], ["Ga", 0.6506, 0.4288, 0.7161], ["Ga", 0.8708, 0.3955, 0.7465], ["O", 0.4436, 0.7672, 0.6555], ["O", 0.505, 0.9974, 0.6093], ["N", 0.7885, 0.6363, 0.7048], ["N", 0.7861, 0.4322, 0.6572], ["O", 0.8269, 0.1636, 0.9691], ["Ga", 0.4161, 0.9044, 0.7799], ["N", 0.2784, 0.0865, 0.8528], ["Ga", 0.7653, 0.6833, 0.8961], ["O", 0.1351, 0.1326, 0.9123], ["N", 0.3375, 0.6602, 0.9651], ["Ga", 0.4441, 0.0519, 0.7209]]}, "definitions": "The barrier for holes is the channel's valence edge less the insulator's, and that for electrons is the insulator's conduction edge less the channel's. By our own rule, the glass's valence edge passes over one filled level for every 20 anions, which in oxides usually puts it 0.2 to 0.7 eV under the highest, and with nitrogen can put it further. Its conduction edge passes over up to as many empty levels that are spread over fewer than ten atoms.", "run_times": ["r²SCAN and HSE06 on the channel's crystal (8 atoms): 8 s on 16 vCPUs (Intel Xeon).", "melt, quench and vibrations of the glass with PET-MAD, 6 runs (129 atoms): 3,050 to 4,004 s each on 4 vCPUs (AMD EPYC).", "r²SCAN relaxation of the glass in the DFT code, 6 runs (129 atoms): 147 to 541 s each on 16 vCPUs (AMD EPYC, Intel Xeon).", "levels of the glass in the DFT code, once with HSE06 and twice with dielectric-dependent PBE0, 6 runs (129 atoms): 323 to 1,130 s each on 16 vCPUs (AMD EPYC, Intel Xeon).", "melt and quench of the insulator on the channel with PET-MAD, 10 runs (303 atoms): 1,289 to 2,778 s each on 16 vCPUs (AMD EPYC).", "r²SCAN relaxation of the stack in the DFT code, 10 runs (399 atoms): 209 to 586 s each on 16 vCPUs (Intel Xeon)."]}